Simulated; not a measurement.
{"formula": "Y6GeC2S3", "space_group": "C2/m", "property": "relaxed structure and formation energy", "method": {"name": "r²SCAN", "program": "dft", "known_error": "On compounds other than oxides and halides in our tests, it missed measured formation enthalpies by 0.06 eV per atom and volumes by 1.6% on average. Its competing phases and elements may have used any of our builds. Put on one zero, their energies agreed within 0.13 meV per atom in nine of ten, but about one magnetic run in fifty ended in another state."}, "notes": ["A learned potential took the relaxation's first steps, and DFT finished it. No distortion of lower symmetry was looked for, except any that an order of spins or orbitals brings, so the crystal may be unstable against one.", "The hull is built from a list of measured and predicted phases of these elements, in the same method. Most of those were relaxed by a learned potential and then loosely by DFT, which in a few left the potential's cell as it was.", "In our tests the cohesive energies of 22 transition metals missed by 0.4 eV per atom on average, and a compound carries its elements' errors in proportion.", "The states at the Fermi level are averaged over about 0.1 eV.", "A label such as Y1 counts that element's sites, in the structure's order.", "Our list of phases has no other structure of this formula, so none was compared."], "structure": {"cell": {"a": 17.002, "b": 3.801, "c": 7.888, "beta": 104.15}, "sites": [["Y", "4i", 0.1699, 0, 0.1178], ["Y", "4i", 0.1772, 0, 0.5629], ["Y", "4i", 0.4859, 0, 0.7388], ["Ge", "2a", 0, 0, 0], ["C", "4i", 0.3291, 0, 0.6585], ["S", "2c", 0, 0, 0.5], ["S", "4i", 0.3351, 0, 0.1691]], "relaxed_in": "r²SCAN", "before_relaxation": {"source": "a calculated one from the Alexandria database", "space_group": "C2/m", "cell": {"a": 17.018, "b": 3.797, "c": 7.916, "beta": 103.94}, "sites": [["Y", "4i", 0.1707, 0, 0.1191], ["Y", "4i", 0.177, 0, 0.5635], ["Y", "4i", 0.4853, 0, 0.7366], ["Ge", "2a", 0, 0, 0], ["C", "4i", 0.3292, 0, 0.6587], ["S", "2c", 0, 0, 0.5], ["S", "4i", 0.3357, 0, 0.1692]]}}, "values": {"formation_energy_eV_per_atom": -1.541, "energy_above_hull_meV_per_atom": 62, "cohesive_energy_eV_per_atom": 5.93, "band_gap_eV": 0.0, "states_at_fermi_level_per_eV_per_atom": 0.1, "unenhanced_sommerfeld_coefficient_mJ_per_K2_per_mol_of_atoms": 0.24, "density_g_per_cm3": 4.88, "volume_Å3_per_atom": 20.6, "magnetic_order": "none", "dimensions_of_bonding": 3, "is_polar": false, "nearest_neighbours_Å": {"Y–C": 2.51, "Y–S": 2.73, "Y–Ge": 2.77}, "neighbours": {"Y1": "2 C at 2.59 Å, 3 S (1 at 2.74 and 2 at 2.94 Å), 1 Ge at 2.81 Å and 5 Y (1 at 3.48, 2 at 3.66 and 2 at 3.68 Å)", "Y2": "3 C (1 at 2.51 and 2 at 2.57 Å), 3 S (2 at 2.89 and 1 at 2.93 Å) and 9 Y at 3.45 to 3.80 Å [YC₃S₃ octahedron, angles 82 to 96°]", "Y3": "1 C at 2.59 Å, 3 S (2 at 2.73 and 1 at 2.95 Å), 2 Ge at 2.77 Å and 6 Y (2 at 3.66, 2 at 3.71 and 2 at 3.80 Å)", "Ge": "6 Y (4 at 2.77 and 2 at 2.81 Å) [octahedron, angles 82 to 98°]", "C": "6 Y (1 at 2.51, 2 at 2.57 and 3 at 2.59 Å)", "S1": "6 Y (4 at 2.73 and 2 at 2.93 Å)", "S2": "6 Y at 2.74 to 2.95 Å"}, "shortest_distances_of_other_pairs_Å": {"Ge–Ge": 3.8}, "lowest_mixture_of_other_formulas": [{"formula": "Y2CS", "space_group": "R-3m", "share_of_atoms": 0.667, "formation_energy_eV_per_atom": -1.54, "structure_is_from": "Alexandria"}, {"formula": "Y2GeS", "space_group": "I4_1/amd", "share_of_atoms": 0.333, "formation_energy_eV_per_atom": -1.729, "structure_is_from": "Alexandria"}], "energy_above_that_mixture_meV_per_atom": 62}, "notes_on_the_results": {"notes": ["Through its 2 C and 3 S, Y1 shares edges with 8 Y, and corners with 9 Y (Y–C/S–Y 90 to 178°). Through its 3 C and 3 S, Y2 shares edges with 12 Y, and corners with 6 Y (Y–C/S–Y 174 to 180°). Through its 1 C and 3 S, Y3 shares edges with 5 Y, and corners with 10 Y (Y–C/S–Y 88 to 180°). That count leaves out Ge.", "The formation energy is relative to hcp Y (ferromagnetic in r²SCAN, unlike the real metal; the moments lower that metal by about 40 meV per Y atom), diamond Ge, graphite and orthorhombic S₈.", "No lower state came from starting with parallel spins.", "Its electrons could fill whole bands, but these overlap the next by at least 0.71 eV."]}, "run_times": {"relaxation_and_ground_state": ["The learned potential PET-MAD, first guess at the structure, which DFT may not use (12 atoms): 15 s on 4 vCPUs (AMD EPYC).", "r²SCAN single point, 2 runs (12 atoms): 15 s (36 k-points, spin-polarised) and 15 s (135 k-points, light settings) on 4 vCPUs (AMD EPYC).", "r²SCAN single point, 3 runs (12 atoms): from 7 s (135 k-points, spin-polarised, light settings) to 12 s (405 k-points) on 16 vCPUs (AMD EPYC), summing to 29 s.", "r²SCAN relaxation (12 atoms, 160 k-points, 5 steps): 12 s on 16 vCPUs (AMD EPYC).", "r²SCAN single point with band energies (12 atoms, 200 k-points, bands at 282 k-points): 11 s on 16 vCPUs (AMD EPYC).", "Together these used 17 vCPU-minutes."]}}